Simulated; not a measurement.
{"formula": "ZrFeP", "space_group": "Pnma", "property": "altermagnetism and spin splitting", "method": {"name": "r²SCAN", "program": "The DFT code and BoltzTraP2 26.3.1", "known_error": "Its classing of a given order agreed with a second analysis for all 137 antiferromagnets in our tests, and r²SCAN overstated the largest splitting by 40% in the one metal that we set against photoemission (Yang et al., arXiv:2405.12575)."}, "notes": ["A mean splitting is over a k-mesh with points where symmetry allows no splitting, which in our tests made it typically 5% too low, and can hide most of a small one.", "The search can miss an order that alternates from cell to cell, which would be no altermagnet. In our tests on 166 altermagnets that such a search had put below all other sorts of order, a missed one cut that lead by over 25% in a quarter of them, and lay below the altermagnet in two.", "The remaining notes are on the crystal's structure and ground state.", "r²SCAN puts the magnetic metals Cr, Fe and Co too low in energy beside many of their compounds, so one that has been made can seem unstable, most of all where that element is among its competing phases.", "r²SCAN can give a metal moments that are too large, or that the real one lacks, and can choose the wrong order."], "values": {"is_altermagnet": true, "largest_spin_moment_within_a_sphere_μB": 2.31, "wave_type": "d", "mean_splitting_in_the_top_1_eV_of_filled_states_eV": 0.076, "mean_splitting_in_the_bottom_1_eV_of_empty_states_eV": 0.049, "largest_splitting_in_those_filled_states_eV": 0.359, "largest_spin_polarisation_of_a_current_percent": 5, "is_clearly_below_other_sorts_of_order": null, "best_other_order_less_best_altermagnet_meV_per_magnetic_atom": 29}, "structure": {"cell": {"a": 6.413, "b": 3.598, "c": 7.571}, "sites": [["Zr", "4c", 0.0304, 0.25, 0.173], ["Fe", "4c", 0.1326, 0.25, 0.5625], ["P", "4c", 0.2699, 0.25, 0.8754]], "relaxed_in": "r²SCAN", "starting_structure": "a calculated one from the Materials Project"}, "ground_state": {"method": "r²SCAN", "program": "dft", "energy_above_hull_meV_per_atom": 22, "magnetic_order": "antiferromagnetic"}, "notes_on_the_results": {"notes": ["In the calculated order, spins are parallel out to 3.60 Å, and opposed in all of the Fe–Fe pairs at 4.28 Å and in all at 4.45 Å. The real crystal's pattern can be another.", "It is an altermagnet, of d-wave type. No translation or inversion takes one spin's atoms to the other's, but a twofold screw rotation does. So the two spins' bands are split, with a sign that changes across two surfaces through Γ. Of the orders that were searched, the best that isn't an altermagnet lies 29 meV per Fe higher. That compares the best order of each sort on the structure and k-points of the search's rougher runs, and so leaves out what each gains by relaxing.", "The splittings leave out spin–orbit coupling, and are between each band and the same band of the other spin at its k-point. The largest splitting found in the top 1 eV of the filled states is 0.36 eV, between −0.09 and +0.27 eV from the Fermi level, at a point near k = (0.2, 0.17, 0.25). Bands are paired in order of energy, which understates a splitting where they cross. By BoltzTraP2, at 300 K and with one relaxation time for both spins, a current is polarised by up to 5%, one way roughly along [3 0 2] and the other way roughly along [3 0 −2]. Here k is in the reciprocal axes of the conventional cell."]}, "run_times": {"this_property": ["BoltzTraP2, band interpolation and Boltzmann transport for one spin (12 atoms, 7 bands, 310 irreducible k-points): 3 s on 16 vCPUs (AMD EPYC)."]}}